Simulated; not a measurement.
{"formula": "Fe4(OH)12·H2O", "space_group": "P1", "property": "relaxed structure and formation energy", "method": {"name": "r²SCAN+U (U = 2.5 eV on Fe)", "program": "dft", "known_error": "On oxides and halides with a U in our tests, it missed measured formation enthalpies by 0.03 eV per atom and volumes by 1% on average. Its competing phases and elements may have used any of our builds. Put on one zero, their energies agreed within 0.13 meV per atom in nine of ten, but about one magnetic run in fifty ended in another state."}, "notes": ["A learned potential took the relaxation's first steps, and DFT finished it. No distortion of lower symmetry was looked for, except any that an order of spins or orbitals brings, so the crystal may be unstable against one.", "The hull is built from a list of measured and predicted phases of these elements, in the same method. Most of those were relaxed by a learned potential and then loosely by DFT, which in a few left the potential's cell as it was.", "The energies of the metals with a U, and of O₂, F₂ and Cl₂, each have a shift that is fitted to measured formation enthalpies.", "The formation energy leaves out zero-point energy, which matters with so much hydrogen.", "A label such as Fe1 counts that element's sites, in the structure's order.", "The formation energy is relative to Fe's fitted energy, O₂'s fitted energy and H₂ molecules.", "Its gap is called direct or indirect in the zone of the magnetic cell, which is twice as large as the crystal's primitive cell and folds its bands.", "In our tests on oxides, the gap in r²SCAN with a U missed measured ones by 0.5 eV on average, and was about as often too wide as too narrow.", "r²SCAN+U can choose the wrong magnetic order, or give one to a crystal that really has none."], "structure": {"cell": {"a": 6.641, "b": 6.641, "c": 6.652, "alpha": 108.9, "beta": 110.03, "gamma": 109.38}, "sites": [["Fe", "1a", 0, 0, 0], ["Fe", "1a", 0.0019, 0.5086, 0.5059], ["Fe", "1a", 0.4943, 0, 0.498], ["Fe", "1a", 0.4979, 0.5049, 0.0006], ["O", "1a", 0.1779, 0.4981, 0.8188], ["O", "1a", 0.1799, 0.8626, 0.1805], ["O", "1a", 0.3268, 0.2946, 0.1157], ["O", "1a", 0.3279, 0.7288, 0.5589], ["O", "1a", 0.3631, 0.1869, 0.6809], ["O", "1a", 0.4946, 0.9894, 0.0087], ["O", "1a", 0.6289, 0.814, 0.3261], ["O", "1a", 0.6814, 0.6862, 0.8743], ["O", "1a", 0.6833, 0.3215, 0.5063], ["O", "1a", 0.8142, 0.1343, 0.8251], ["O", "1a", 0.8188, 0.5009, 0.1852], ["O", "1a", 0.9937, 0.8202, 0.6866], ["O", "1a", 0.9976, 0.1893, 0.3136], ["H", "1a", 0.0498, 0.364, 0.8126], ["H", "1a", 0.1288, 0.1929, 0.4452], ["H", "1a", 0.1965, 0.7504, 0.0558], ["H", "1a", 0.2369, 0.0591, 0.6826], ["H", "1a", 0.3995, 0.8427, 0.7404], ["H", "1a", 0.4446, 0.1131, 0.05], ["H", "1a", 0.4426, 0.3477, 0.2854], ["H", "1a", 0.5538, 0.6755, 0.7343], ["H", "1a", 0.6712, 0.0708, 0.1127], ["H", "1a", 0.7008, 0.4476, 0.6492], ["H", "1a", 0.7567, 0.9408, 0.3261], ["H", "1a", 0.8114, 0.2611, 0.9502], ["H", "1a", 0.8529, 0.8077, 0.5567], ["H", "1a", 0.948, 0.6322, 0.1888]], "relaxed_in": "r²SCAN+U (U = 2.5 eV on Fe)", "before_relaxation": {"source": "a calculated one from the Alexandria database", "space_group": "P1", "cell": {"a": 6.687, "b": 6.697, "c": 6.699, "alpha": 108.81, "beta": 110.11, "gamma": 109.42}, "sites": [["Fe", "1a", 0, 0, 0], ["Fe", "1a", 0.0019, 0.5099, 0.5074], ["Fe", "1a", 0.4944, 0.0012, 0.4994], ["Fe", "1a", 0.4976, 0.5042, 0.0008], ["O", "1a", 0.1749, 0.4991, 0.8243], ["O", "1a", 0.1769, 0.8558, 0.178], ["O", "1a", 0.3325, 0.2927, 0.1199], ["O", "1a", 0.3332, 0.7296, 0.5651], ["O", "1a", 0.3534, 0.1832, 0.6757], ["O", "1a", 0.4958, 0.9898, 0.0088], ["O", "1a", 0.6348, 0.8177, 0.3295], ["O", "1a", 0.6779, 0.6817, 0.8671], ["O", "1a", 0.6787, 0.3256, 0.5062], ["O", "1a", 0.8193, 0.1432, 0.83], ["O", "1a", 0.8228, 0.5015, 0.1829], ["O", "1a", 0.9932, 0.8238, 0.6832], ["O", "1a", 0.9955, 0.1863, 0.3159], ["H", "1a", 0.0454, 0.363, 0.8174], ["H", "1a", 0.1289, 0.1902, 0.449], ["H", "1a", 0.1926, 0.7414, 0.052], ["H", "1a", 0.2285, 0.0542, 0.6798], ["H", "1a", 0.4039, 0.8467, 0.7485], ["H", "1a", 0.4423, 0.1124, 0.047], ["H", "1a", 0.4529, 0.3392, 0.2881], ["H", "1a", 0.5482, 0.6752, 0.7294], ["H", "1a", 0.6737, 0.0723, 0.1145], ["H", "1a", 0.6947, 0.453, 0.6491], ["H", "1a", 0.7604, 0.9451, 0.326], ["H", "1a", 0.8154, 0.2693, 0.9569], ["H", "1a", 0.8507, 0.8112, 0.5516], ["H", "1a", 0.9533, 0.6353, 0.1875]]}}, "values": {"formation_energy_eV_per_atom": -1.256, "energy_above_hull_meV_per_atom": 42, "band_gap_eV": 3.02, "gap_is_direct": false, "least_direct_gap_eV": 3.03, "density_g_per_cm3": 3.27, "volume_Å3_per_atom": 7.29, "magnetic_order": "antiferromagnetic", "kind_of_order_is_decided_in_this_method": true, "net_moment_μB_per_formula_unit": 0.0, "dimensions_of_bonding": 3, "is_polar": true, "nearest_neighbours_Å": {"O–H": 0.96, "Fe–O": 2.0}, "neighbours": {"Fe1, Fe2, Fe3 and Fe4": "6 O at 2.00 to 2.09 Å [FeO₆ octahedron, angles 85 to 96°]", "O1, O2, O3, O4, O5, O7, O8, O9, O10, O11, O12 and O13": "1 H at 0.98 to 1.02 Å and 2 Fe at 2.00 to 2.09 Å (Fe–O–Fe 137 to 143°)", "O6": "2 H at 0.96 and 0.98 Å (107° apart)", "H1, H2, H3, H4, H7, H8, H9, H10, H11, H12, H13 and H14": "1 O at 0.96 to 0.99 Å, facing 1 O at 1.76 to 1.93 Å (O–H···O 150 to 179°)", "H5": "1 O at 1.02 Å, facing 1 O at 1.49 Å (O–H···O 175°)", "H6": "1 O at 0.98 Å, facing 1 O at 1.67 Å (O–H···O 172°)"}, "shortest_distances_of_other_pairs_Å": {"Fe–Fe": 3.78}, "lowest_mixture_of_other_formulas": [{"formula": "FeO(OH)", "space_group": "Pnma", "share_of_atoms": 0.516, "formation_energy_eV_per_atom": -1.488, "structure_is_from": "the Materials Project"}, {"formula": "H2O", "space_group": "Cmc2_1", "share_of_atoms": 0.484, "formation_energy_eV_per_atom": -1.094, "structure_is_from": "the Materials Project"}], "energy_above_that_mixture_meV_per_atom": 42}, "notes_on_the_results": {"notes": ["Through its 6 O, each Fe shares corners with 6 Fe (Fe–O–Fe 137 to 143°).", "No other structure of this formula was found to lie lower.", "Occupations of the d shells' natural orbitals, out of 1 for each spin, with U = 2.5 eV on Fe: Fe1, majority 1.00 × 3, 0.99 × 2 and minority 0.27, 0.26, 0.09, 0.08, 0.04; Fe2, majority 1.00 × 3, 0.99 × 2 and minority 0.27, 0.26, 0.08, 0.07, 0.05; Fe3, majority 1.00 × 3, 0.99 × 2 and minority 0.27, 0.26, 0.09, 0.07, 0.05; Fe4, majority 1.00 × 3, 0.99 × 2 and minority 0.27, 0.26, 0.08, 0.07, 0.04."]}, "run_times": {"relaxation_and_ground_state": ["The learned potential PET-OMat, first guess at the structure, which DFT may not use (31 atoms): 18 s on 4 vCPUs (AMD EPYC).", "r²SCAN+U single point, 38 runs: from 10 s (31 atoms, 48 k-points, spin-polarised, light settings) to 65 s (62 atoms, 32 k-points, spin-polarised, light settings) on 16 vCPUs (Intel Xeon), summing to 15 min.", "r²SCAN+U relaxation, 4 runs (spin-polarised): from 40 s (31 atoms, 48 k-points, 7 steps) to 3.1 min (62 atoms, 90 k-points, 2 steps) on 16 vCPUs (Intel Xeon), summing to 6.0 min.", "r²SCAN+U single point with band energies, 2 runs (62 atoms, 90 k-points, spin-polarised): 2.0 min (bands at 14 k-points) and 4.7 min (bands at 69 k-points) on 16 vCPUs (Intel Xeon).", "Together these used 7.4 vCPU-hours."]}}